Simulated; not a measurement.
{"series": "Responses to fields and strains: AlN with n Mg on cation sites and n Hf on cation sites, in a cell of 48 formula units, with the dopants confined to every second basal plane, stress-free", "what_changes": "the number n", "about": "These values are gathered from the members' own records, and the series may have further members that aren't given here. A pair of members is compared in the methods that have both. The methods disagree on it if two put it in opposite orders, each by more than any stated margin, and it's otherwise too close to tell if one is within that margin. Signs are counted likewise. A percentage is null where the mean size is within the margin. Agreement between methods doesn't show that they're right.", "quantities": [{"quantity": "the wurtzite phase's static permittivity along c", "methods_and_checks": ["DFT, for one domain at 0 K, from structures that the learned potential PET-MAD proposed. Each functional has its own relaxations. Against measurements, the static permittivity of stress-free cells in r²SCAN+rVV10 had errors of −35 to +15% (9 values) in AlN and its alloys."], "members": [{"member": "n = 0 (Al48N48)", "r²SCAN+rVV10": 9.15, "r²SCAN": 9.17, "PBEsol": 9.79, "LDA": 9.53, "HSE06": 9.15}, {"member": "n = 6 (Al36Mg6Hf6N48)", "r²SCAN+rVV10": 10.38, "r²SCAN": 10.4, "PBEsol": 11.15, "LDA": 10.9, "HSE06": 10.4}, {"member": "n = 12 (Al24Mg12Hf12N48)", "r²SCAN+rVV10": 11.69, "r²SCAN": 11.67, "PBEsol": 12.69, "LDA": 12.5, "HSE06": 11.73}], "agreement": {"margin": 0.05, "all methods": {"on_each_member's_sign": {"agree": 3, "disagree": 0}, "on_each_pair's_order": {"agree": 3, "disagree": 0}}, "r²SCAN against r²SCAN+rVV10": {"on_each_member's_sign": {"agree": 3, "disagree": 0}, "on_each_pair's_order": {"agree": 3, "disagree": 0}, "mean_difference": 0.00667, "mean_absolute_difference_as_percent_of_the_mean_size": 0.2, "mean_absolute_difference_in_changes_between_members_as_percent_of_their_mean_size": 1.6}, "PBEsol against r²SCAN+rVV10": {"on_each_member's_sign": {"agree": 3, "disagree": 0}, "on_each_pair's_order": {"agree": 3, "disagree": 0}, "mean_difference": 0.803, "mean_absolute_difference_as_percent_of_the_mean_size": 7.7, "mean_absolute_difference_in_changes_between_members_as_percent_of_their_mean_size": 14.2}, "LDA against r²SCAN+rVV10": {"on_each_member's_sign": {"agree": 3, "disagree": 0}, "on_each_pair's_order": {"agree": 3, "disagree": 0}, "mean_difference": 0.57, "mean_absolute_difference_as_percent_of_the_mean_size": 5.5, "mean_absolute_difference_in_changes_between_members_as_percent_of_their_mean_size": 16.9}, "HSE06 against r²SCAN+rVV10": {"on_each_member's_sign": {"agree": 3, "disagree": 0}, "on_each_pair's_order": {"agree": 3, "disagree": 0}, "mean_difference": 0.02, "mean_absolute_difference_as_percent_of_the_mean_size": 0.2, "mean_absolute_difference_in_changes_between_members_as_percent_of_their_mean_size": 1.6}}}, {"quantity": "the wurtzite phase's e33, in C/m²", "methods_and_checks": ["DFT, for one domain at 0 K, from structures that the learned potential PET-MAD proposed. Each functional has its own relaxations. Against measurements, the constants e of stress-free cells in r²SCAN+rVV10 had errors of −13 to +24% (14 values) in AlN and its alloys."], "members": [{"member": "n = 0 (Al48N48)", "r²SCAN+rVV10": 1.51, "r²SCAN": 1.46, "PBEsol": 1.59, "LDA": 1.64, "HSE06": 1.53}, {"member": "n = 6 (Al36Mg6Hf6N48)", "r²SCAN+rVV10": 1.76, "r²SCAN": 1.7, "PBEsol": 1.84, "LDA": 1.92, "HSE06": 1.78}, {"member": "n = 12 (Al24Mg12Hf12N48)", "r²SCAN+rVV10": 2.08, "r²SCAN": 1.96, "PBEsol": 2.18, "LDA": 2.32, "HSE06": 2.11}], "agreement": {"margin": 0.015, "all methods": {"on_each_member's_sign": {"agree": 3, "disagree": 0}, "on_each_pair's_order": {"agree": 3, "disagree": 0}}, "r²SCAN against r²SCAN+rVV10": {"on_each_member's_sign": {"agree": 3, "disagree": 0}, "on_each_pair's_order": {"agree": 3, "disagree": 0}, "mean_difference": -0.0767, "mean_absolute_difference_as_percent_of_the_mean_size": 4.3, "mean_absolute_difference_in_changes_between_members_as_percent_of_their_mean_size": 12.3}, "PBEsol against r²SCAN+rVV10": {"on_each_member's_sign": {"agree": 3, "disagree": 0}, "on_each_pair's_order": {"agree": 3, "disagree": 0}, "mean_difference": 0.0867, "mean_absolute_difference_as_percent_of_the_mean_size": 4.9, "mean_absolute_difference_in_changes_between_members_as_percent_of_their_mean_size": 3.5}, "LDA against r²SCAN+rVV10": {"on_each_member's_sign": {"agree": 3, "disagree": 0}, "on_each_pair's_order": {"agree": 3, "disagree": 0}, "mean_difference": 0.177, "mean_absolute_difference_as_percent_of_the_mean_size": 9.9, "mean_absolute_difference_in_changes_between_members_as_percent_of_their_mean_size": 19.3}, "HSE06 against r²SCAN+rVV10": {"on_each_member's_sign": {"agree": 3, "disagree": 0}, "on_each_pair's_order": {"agree": 3, "disagree": 0}, "mean_difference": 0.0233, "mean_absolute_difference_as_percent_of_the_mean_size": 1.3, "mean_absolute_difference_in_changes_between_members_as_percent_of_their_mean_size": 1.8}}}, {"quantity": "the wurtzite phase's d33 with its plane clamped, in pm/V", "methods_and_checks": ["DFT, for one domain at 0 K, from structures that the learned potential PET-MAD proposed. Each functional has its own relaxations. Against measurements, the constants d of stress-free cells in r²SCAN+rVV10 had errors of −22 to +28% (9 values) in AlN and its alloys."], "members": [{"member": "n = 0 (Al48N48)", "r²SCAN+rVV10": 3.92, "r²SCAN": 3.81, "PBEsol": 4.48, "LDA": 4.43, "HSE06": 4.02}, {"member": "n = 6 (Al36Mg6Hf6N48)", "r²SCAN+rVV10": 6.07, "r²SCAN": 5.87, "PBEsol": 6.95, "LDA": 6.95, "HSE06": 6.24}, {"member": "n = 12 (Al24Mg12Hf12N48)", "r²SCAN+rVV10": 10.55, "r²SCAN": 9.77, "PBEsol": 12.2, "LDA": 12.71, "HSE06": 11.09}], "agreement": {"margin": 0.05, "all methods": {"on_each_member's_sign": {"agree": 3, "disagree": 0}, "on_each_pair's_order": {"agree": 3, "disagree": 0}}, "r²SCAN against r²SCAN+rVV10": {"on_each_member's_sign": {"agree": 3, "disagree": 0}, "on_each_pair's_order": {"agree": 3, "disagree": 0}, "mean_difference": -0.363, "mean_absolute_difference_as_percent_of_the_mean_size": 5.3, "mean_absolute_difference_in_changes_between_members_as_percent_of_their_mean_size": 10.1}, "PBEsol against r²SCAN+rVV10": {"on_each_member's_sign": {"agree": 3, "disagree": 0}, "on_each_pair's_order": {"agree": 3, "disagree": 0}, "mean_difference": 1.03, "mean_absolute_difference_as_percent_of_the_mean_size": 15.0, "mean_absolute_difference_in_changes_between_members_as_percent_of_their_mean_size": 16.4}, "LDA against r²SCAN+rVV10": {"on_each_member's_sign": {"agree": 3, "disagree": 0}, "on_each_pair's_order": {"agree": 3, "disagree": 0}, "mean_difference": 1.18, "mean_absolute_difference_as_percent_of_the_mean_size": 17.3, "mean_absolute_difference_in_changes_between_members_as_percent_of_their_mean_size": 24.9}, "HSE06 against r²SCAN+rVV10": {"on_each_member's_sign": {"agree": 3, "disagree": 0}, "on_each_pair's_order": {"agree": 3, "disagree": 0}, "mean_difference": 0.27, "mean_absolute_difference_as_percent_of_the_mean_size": 3.9, "mean_absolute_difference_in_changes_between_members_as_percent_of_their_mean_size": 6.6}}}, {"quantity": "the wurtzite phase's thickness coupling kt², in %", "methods_and_checks": ["DFT, for one domain at 0 K, from structures that the learned potential PET-MAD proposed. Each functional has its own relaxations. Against measurements, the coupling of stress-free cells in r²SCAN+rVV10 had errors of −4 to +94% (7 values) in AlN and its alloys."], "members": [{"member": "n = 0 (Al48N48)", "r²SCAN+rVV10": 6.8, "r²SCAN": 6.4, "PBEsol": 7.6, "LDA": 7.9, "HSE06": 7.1}, {"member": "n = 6 (Al36Mg6Hf6N48)", "r²SCAN+rVV10": 10.4, "r²SCAN": 9.8, "PBEsol": 11.4, "LDA": 12.1, "HSE06": 10.8}, {"member": "n = 12 (Al24Mg12Hf12N48)", "r²SCAN+rVV10": 17.5, "r²SCAN": 15.7, "PBEsol": 19.1, "LDA": 21.0, "HSE06": 18.4}], "agreement": {"margin": 0.15, "all methods": {"on_each_member's_sign": {"agree": 3, "disagree": 0}, "on_each_pair's_order": {"agree": 3, "disagree": 0}}, "r²SCAN against r²SCAN+rVV10": {"on_each_member's_sign": {"agree": 3, "disagree": 0}, "on_each_pair's_order": {"agree": 3, "disagree": 0}, "mean_difference": -0.933, "mean_absolute_difference_as_percent_of_the_mean_size": 8.1, "mean_absolute_difference_in_changes_between_members_as_percent_of_their_mean_size": 13.1}, "PBEsol against r²SCAN+rVV10": {"on_each_member's_sign": {"agree": 3, "disagree": 0}, "on_each_pair's_order": {"agree": 3, "disagree": 0}, "mean_difference": 1.13, "mean_absolute_difference_as_percent_of_the_mean_size": 9.8, "mean_absolute_difference_in_changes_between_members_as_percent_of_their_mean_size": 7.5}, "LDA against r²SCAN+rVV10": {"on_each_member's_sign": {"agree": 3, "disagree": 0}, "on_each_pair's_order": {"agree": 3, "disagree": 0}, "mean_difference": 2.1, "mean_absolute_difference_as_percent_of_the_mean_size": 18.2, "mean_absolute_difference_in_changes_between_members_as_percent_of_their_mean_size": 22.4}, "HSE06 against r²SCAN+rVV10": {"on_each_member's_sign": {"agree": 3, "disagree": 0}, "on_each_pair's_order": {"agree": 3, "disagree": 0}, "mean_difference": 0.533, "mean_absolute_difference_as_percent_of_the_mean_size": 4.6, "mean_absolute_difference_in_changes_between_members_as_percent_of_their_mean_size": 5.6}}}, {"quantity": "the wurtzite phase's C33, in GPa", "methods_and_checks": ["DFT, for one domain at 0 K, from structures that the learned potential PET-MAD proposed. Each functional has its own relaxations. Against measurements, the stiffness of stress-free cells in r²SCAN+rVV10 had errors of −16 to +14% (19 values) in AlN and its alloys."], "members": [{"member": "n = 0 (Al48N48)", "r²SCAN+rVV10": 384.0, "r²SCAN": 384.0, "PBEsol": 354.0, "LDA": 371.0, "HSE06": 381.0}, {"member": "n = 6 (Al36Mg6Hf6N48)", "r²SCAN+rVV10": 289.0, "r²SCAN": 289.0, "PBEsol": 264.0, "LDA": 276.0, "HSE06": 285.0}, {"member": "n = 12 (Al24Mg12Hf12N48)", "r²SCAN+rVV10": 198.0, "r²SCAN": 201.0, "PBEsol": 178.0, "LDA": 182.0, "HSE06": 191.0}], "agreement": {"margin": 1.5, "all methods": {"on_each_member's_sign": {"agree": 3, "disagree": 0}, "on_each_pair's_order": {"agree": 3, "disagree": 0}}, "r²SCAN against r²SCAN+rVV10": {"on_each_member's_sign": {"agree": 3, "disagree": 0}, "on_each_pair's_order": {"agree": 3, "disagree": 0}, "mean_difference": 1.0, "mean_absolute_difference_as_percent_of_the_mean_size": 0.3, "mean_absolute_difference_in_changes_between_members_as_percent_of_their_mean_size": 1.6}, "PBEsol against r²SCAN+rVV10": {"on_each_member's_sign": {"agree": 3, "disagree": 0}, "on_each_pair's_order": {"agree": 3, "disagree": 0}, "mean_difference": -25.0, "mean_absolute_difference_as_percent_of_the_mean_size": 8.6, "mean_absolute_difference_in_changes_between_members_as_percent_of_their_mean_size": 5.4}, "LDA against r²SCAN+rVV10": {"on_each_member's_sign": {"agree": 3, "disagree": 0}, "on_each_pair's_order": {"agree": 3, "disagree": 0}, "mean_difference": -14.0, "mean_absolute_difference_as_percent_of_the_mean_size": 4.8, "mean_absolute_difference_in_changes_between_members_as_percent_of_their_mean_size": 1.6}, "HSE06 against r²SCAN+rVV10": {"on_each_member's_sign": {"agree": 3, "disagree": 0}, "on_each_pair's_order": {"agree": 3, "disagree": 0}, "mean_difference": -4.67, "mean_absolute_difference_as_percent_of_the_mean_size": 1.6, "mean_absolute_difference_in_changes_between_members_as_percent_of_their_mean_size": 2.2}}}]}